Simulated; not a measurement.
{"property": "hyperfine couplings of a paramagnetic defect, as ESR and ENDOR would see them", "host": "monoclinic ZrO₂", "formula": "ZrO2", "defect": "Cl on a site of O next to La on a site of Zr", "symbol": "Cl_O–La_Zr", "charge": 1, "spin_S": "1/2", "lies_on": "site 2 of O's 2 kinds (3 Zr at a mean 2.09 Å in the crystal)", "method": "Every coupling is calculated by DFT, and not measured, in the plane-wave PAW program VASP 6.6.1 (a patched build), with the tensors as in Szász, Hornos, Marsman and Gali (Phys. Rev. B 88, 075202). Each is under its method's name: the screened hybrid HSE06; DD-PBE0, an unscreened hybrid with a share of 1/ε∞ = 0.206 of exact exchange (with ε∞ from r²SCAN in our DFT code); the meta-GGA r²SCAN; or the GGA PBEsol. With less exact exchange a trapped carrier tends to spread further. The cell has 144 sites, on r²SCAN's lattice from our DFT code, with the Γ point alone, a cutoff of 400 eV and the PAW files Cl_GW, La_GW, O and Zr_sv_GW. The starting structure and the spin came from an earlier search over sites, shapes and spins, in r²SCAN and HSE06 in our DFT code. HSE06 relaxed it at that spin, aiming at forces under 0.05 eV/Å. Each method was then made self-consistent at that one structure and spin, from HSE06's orbitals. The contact term includes VASP's perturbative term for the core's polarisation at O, which VASP finds with a GGA's potential in every method. It leaves out the frozen core's polarisation at Cl, La and Zr. No quadrupole coupling is given for La, as the field gradient there depends too much on the PAW file or on spin–orbit coupling. The calculation is scalar-relativistic, with no spin–orbit coupling, and so has no g shift and no orbital term. It has no vibrations either. Nuclear spins, moments and abundances are from EasySpin's table, after Stone (IAEA INDC(NDS)-0658 and 0650).", "lab_check": "For nuclei other than transition-metal guests' own, the method passed its check against 73 measured couplings of 45 centres: HSE06's median error in a coupling's size was 7%, with 65 within 30%. DD-PBE0's was 7%, r²SCAN's 10% and PBEsol's 19%. HSE06's median error in 16 measured quadrupole couplings' sizes was 8%, and 58 of 71 centres had the point group of their source's model. Signs weren't checked, and many of the measured values were read from abstracts or from others' tables. Another 8 measured centres have no finished calculation.", "known_error": "In tests in HSE06 on a few centres, the largest coupling of the atom with the most spin changed by up to 7% in a cell twice as large (5 centres, in SiC, AlN, Si₃N₄ and HfO₂), by up to 3% with a higher cutoff and finer grids (9 centres), and by under 1% when relaxed further (10). In the first two of those tests, weaker couplings changed by up to 11% and 6%. All of those were at the Γ point. For five more centres in smaller cells of InGaZnO₄, In₂O₃ and ZnO, three of them at a mean-value point, the higher cutoff and finer grids changed none by over 4%. In narrower gaps the spin reaches further, and the errors are larger: for Se⁺ in Si, in PBEsol, 512 sites on a mesh changed the nearest Si's coupling by about 20%, and a weaker one by over a factor of two. Each PAW file was tested on a few small radicals or free ions, against all-electron X2C in PySCF in the same functional, with the coupling's operator by our own code. Each isotope below has VASP's error in a for the worst test with s-like spin, and for the worst with pure p or d spin, whose a comes from polarisation alone, where there was such a test. Those errors are percentages of the all-electron HSE06 value, and a positive one lies on the side away from zero. With p or d spin, much of r²SCAN's and PBEsol's difference from HSE06 in a is this error in the core's treatment, so b and the atoms' spins compare the functionals more fairly. The field gradients weren't tested in that way. Quadrupole couplings of B, Zn, Ga, Ge and In may be somewhat off. Searching 61 defects again, with three times the random moves, found a lower state at 7 of their 183 stable charges (4%).", "definitions": "Couplings are for H = S·A·I, with the state's whole spin S, and include the sign of the isotope's magnetic moment. The isotropic part a is the contact term. The axial part b is half of the dipolar principal value of largest size, so an axial tensor has a + 2b along its axis and a − b across it. At g = 2, 28.0 MHz splits a line by 1 mT. Vzz is the electric field gradient's principal value of largest size, and η is |Vxx − Vyy|/|Vzz|. In the methods other than HSE06, b and Vzz are from the principal values whose axes lie nearest to HSE06's. An atom's spin is the net spin, in electrons, of all the space that is nearer to it than to any other atom, so a vacancy's is shared among its neighbours. The parts by angular momentum are those within its PAW sphere, which misses much of a diffuse orbital and can take in some of a neighbour's. Places are in Å from the defect's middle. They and the axes are in the Cartesian frame of the primitive cell below. A small v is a vacancy.", "notes": ["In the search this charge was never the lowest, at any Fermi level in the gap, so it would be seen only out of equilibrium, as after light or irradiation.", "A list of an atom's neighbours stops at twelve, so more can lie within its range of lengths.", "A small a of Zr is rough, and wasn't used in finding the point group. The couplings were calculated with VASP's fine grid doubled. "], "structure_in_HSE06": {"in_words": "One Cl lies 0.99 Å from a 3-fold site of O, with 8 O at 2.35 to 3.00 Å, 3 Zr at 2.49 to 2.97 Å and 1 La at 2.84 Å. One La lies on a 7-fold site of Zr, with 6 O at 2.25 to 2.46 Å and 1 Cl at 2.84 Å. Those two atoms are 2.84 Å apart.", "atoms_as_element_x_y_z_spin": ["Cl -0.26 0.10 -1.39 0.15", "La 0.26 -0.10 1.39 0.00", "O -0.89 1.74 2.01 0.00", "O 1.14 -1.59 2.85 0.00", "O -1.75 -1.05 0.89 0.00", "O -1.09 -2.09 -1.48 0.76", "O 1.53 1.15 3.04 0.00", "O 1.88 1.27 0.17 0.01", "O 1.57 -1.68 0.04 0.00", "Zr -2.63 -0.47 -0.87 -0.01", "Zr 0.94 2.41 -1.46 0.02", "O 0.16 1.77 -3.44 0.01", "O 1.88 -1.47 -2.58 0.00", "O -2.90 1.06 -2.32 0.00", "Zr 1.20 0.05 -3.98 0.00", "O 2.39 1.09 -2.39 0.00"]}, "spin_on_all_atoms_by_element": {"HSE06": {"Cl": 0.15, "La": 0.0, "O": 0.86, "Zr": -0.01}, "DD-PBE0": {"Cl": 0.15, "La": 0.0, "O": 0.86, "Zr": -0.01}, "r²SCAN": {"Cl": 0.16, "La": 0.0, "O": 0.85, "Zr": -0.01}, "PBEsol": {"Cl": 0.18, "La": 0.0, "O": 0.83, "Zr": -0.01}}, "isotopes": {"³⁵Cl": {"I": "3/2", "γ/2π_MHz/T": 4.177, "Q_barn": -0.0817, "natural_abundance_percent": 75.78, "tests_on_radicals": {"with s-like spin": {"all_electron_a_in_HSE06_MHz": 75.1, "VASP's_error_percent": {"HSE06": 2, "r²SCAN": -10, "PBEsol": 9}}, "with pure p spin": {"all_electron_a_in_HSE06_MHz": -17.0, "VASP's_error_percent": {"HSE06": -28, "r²SCAN": 82, "PBEsol": -97}}, "VASP's_error_in_b_in_HSE06_percent": 0}}, "¹³⁹La": {"I": "7/2", "γ/2π_MHz/T": 6.061, "Q_barn": 0.2, "natural_abundance_percent": 99.91, "tests_on_radicals": {"with pure d spin": "none", "with s-like spin": {"all_electron_a_in_HSE06_MHz": 2920, "VASP's_error_percent": {"HSE06": -8, "r²SCAN": -11, "PBEsol": -17}}, "VASP's_error_in_b_in_HSE06_percent": -2}}, "¹⁷O": {"I": "5/2", "γ/2π_MHz/T": -5.774, "Q_barn": -0.0256, "natural_abundance_percent": 0.038, "tests_on_radicals": {"with s-like spin": {"all_electron_a_in_HSE06_MHz": -275, "VASP's_error_percent": {"HSE06": 3, "r²SCAN": 15, "PBEsol": 6}}, "with pure p spin": {"all_electron_a_in_HSE06_MHz": -58.8, "VASP's_error_percent": {"HSE06": 5, "r²SCAN": 69, "PBEsol": 19}}, "VASP's_error_in_b_in_HSE06_percent": 2}}, "⁹¹Zr": {"I": "5/2", "γ/2π_MHz/T": -3.975, "Q_barn": -0.176, "natural_abundance_percent": 11.22, "tests_on_radicals": {"with pure d spin": {"all_electron_a_in_HSE06_MHz": 241, "VASP's_error_percent": {"HSE06": 16, "r²SCAN": 58}}, "with s-like spin": {"all_electron_a_in_HSE06_MHz": -255, "VASP's_error_percent": {"HSE06": -12, "r²SCAN": -9, "PBEsol": -10}}, "VASP's_error_in_b_in_HSE06_percent": 0}}}, "about_the_shells": "No symmetry was imposed on the runs. The approximate point group has those of the crystal's operations that keep the nearby atoms within 0.07 Å (0.2 Å in a flexible network, if its bonds match), and the main spins and their couplings within 15%, in HSE06 or on a mesh if one was run. Spins and tensors are averaged over it, since the supercell and its k-point often have less symmetry than the defect. Where they split like nuclei by more than that, the group found is too low. A shell is the nuclei of one element that lie about as far from the defect's middle and whose principal values match within about 5% of the largest, by symmetry or by chance. Its values are their mean, and its place, neighbours and axis are those of one of them. Only the defect's own atoms, those with the most spin and the most strongly coupled are given, and none that lies nearly as close to the defect's image in the next cell. The values are for one frozen structure, whose spin can be gathered on fewer atoms than ESR finds. A real centre that hops or tunnels between like distortions shows their average, and one on another of the host's sites may differ.", "approximate_point_group": "C1", "shells": [{"nucleus": "³⁵Cl", "count": 1, "role": "the defect's own", "place_Å": "-0.26 0.10 -1.39", "from_the_nearest_atom_with_the_most_spin_Å": 2.35, "neighbours": "2 O at 2.35 to 2.68 Å, 3 Zr at 2.49 to 2.97 Å and 1 La at 2.84 Å", "spin_on_each_atom": {"HSE06": 0.147, "DD-PBE0": 0.153, "r²SCAN": 0.157, "PBEsol": 0.178}, "spin_in_its_sphere_in_HSE06": {"s": 0.01, "p": 0.113, "d": 0.005}, "isotropic_a_MHz": {"HSE06": 70.9, "DD-PBE0": 68.3, "r²SCAN": 69.9, "PBEsol": 52.1}, "axial_b_MHz": {"HSE06": 28.0, "DD-PBE0": 29.2, "r²SCAN": 29.5, "PBEsol": 33.8}, "principal_values_in_HSE06_MHz": [127, 43.1, 42.7], "axis_of_b_in_HSE06": "0.25 0.97 0.06", "quadrupole_coupling_eQVzz/h_MHz": {"HSE06": -20.4, "DD-PBE0": -21.0, "r²SCAN": -20.5, "PBEsol": -23.3}, "η_in_HSE06": 0.94}, {"nucleus": "¹³⁹La", "count": 1, "role": "the defect's own", "place_Å": "0.26 -0.10 1.39", "from_the_nearest_atom_with_the_most_spin_Å": 3.75, "neighbours": "6 O at 2.25 to 2.46 Å and 1 Cl at 2.84 Å", "spin_on_each_atom": {"HSE06": 0.0, "DD-PBE0": 0.0, "r²SCAN": -0.001, "PBEsol": 0.0}, "isotropic_a_MHz": {"HSE06": -0.92, "DD-PBE0": -0.77, "r²SCAN": -1.15, "PBEsol": -0.25}, "axial_b_MHz": {"HSE06": -0.3, "DD-PBE0": -0.29, "r²SCAN": -0.36, "PBEsol": -0.44}, "principal_values_in_HSE06_MHz": [-1.52, -0.88, -0.35]}, {"nucleus": "¹⁷O", "count": 1, "role": "the one with the most spin in HSE06", "place_Å": "-1.09 -2.09 -1.48", "neighbours": "3 Zr at 2.22 to 2.32 Å and 1 Cl at 2.35 Å", "spin_on_each_atom": {"HSE06": 0.762, "DD-PBE0": 0.742, "r²SCAN": 0.699, "PBEsol": 0.567}, "spin_in_its_sphere_in_HSE06": {"s": 0.012, "p": 0.633}, "isotropic_a_MHz": {"HSE06": -51.0, "DD-PBE0": -46.4, "r²SCAN": -91.4, "PBEsol": -26.9}, "core's_part_of_a_in_HSE06_MHz": 102, "axial_b_MHz": {"HSE06": -118, "DD-PBE0": -115, "r²SCAN": -109, "PBEsol": -86.6}, "principal_values_in_HSE06_MHz": [-287, 67.2, 66.5], "axis_of_b_in_HSE06": "0.44 0.89 -0.16", "quadrupole_coupling_eQVzz/h_MHz": {"HSE06": -12.7, "DD-PBE0": -12.4, "r²SCAN": -11.5, "PBEsol": -8.69}, "η_in_HSE06": 0.19}, {"nucleus": "¹⁷O", "count": 1, "place_Å": "-0.41 -4.50 -0.61", "from_the_nearest_atom_with_the_most_spin_Å": 2.65, "neighbours": "3 Zr at 2.03 to 2.18 Å", "spin_on_each_atom": {"HSE06": 0.042, "DD-PBE0": 0.046, "r²SCAN": 0.056, "PBEsol": 0.07}, "spin_in_its_sphere_in_HSE06": {"s": 0.001, "p": 0.038}, "isotropic_a_MHz": {"HSE06": -8.11, "DD-PBE0": -7.69, "r²SCAN": -10.7, "PBEsol": -5.5}, "core's_part_of_a_in_HSE06_MHz": 6.28, "axial_b_MHz": {"HSE06": -7.58, "DD-PBE0": -8.1, "r²SCAN": -9.59, "PBEsol": -11.0}, "principal_values_in_HSE06_MHz": [-23.3, -0.66, -0.41], "axis_of_b_in_HSE06": "-0.47 0.88 -0.12", "quadrupole_coupling_eQVzz/h_MHz": {"HSE06": -0.8, "DD-PBE0": -0.82, "r²SCAN": -0.91, "PBEsol": -1.07}, "η_in_HSE06": 0.55}, {"nucleus": "⁹¹Zr", "count": 1, "place_Å": "0.94 2.41 -1.46", "from_the_nearest_atom_with_the_most_spin_Å": 4.94, "neighbours": "6 O at 2.04 to 2.23 Å and 1 Cl at 2.60 Å", "spin_on_each_atom": {"HSE06": 0.016, "DD-PBE0": 0.016, "r²SCAN": 0.016, "PBEsol": 0.017}, "spin_in_its_sphere_in_HSE06": {"s": 0.002, "p": 0.002, "d": 0.005}, "isotropic_a_MHz": {"HSE06": -9.58, "DD-PBE0": -8.84, "r²SCAN": -8.44, "PBEsol": -5.1}, "axial_b_MHz": {"HSE06": -3.44, "DD-PBE0": -3.54, "r²SCAN": -3.62, "PBEsol": -3.66}, "principal_values_in_HSE06_MHz": [-16.5, -6.34, -5.93], "axis_of_b_in_HSE06": "0.49 0.86 -0.14", "quadrupole_coupling_eQVzz/h_MHz": {"HSE06": -45.7, "DD-PBE0": -45.6, "r²SCAN": -44.6, "PBEsol": -42.9}, "η_in_HSE06": 0.35}, {"nucleus": "¹⁷O", "count": 1, "place_Å": "-2.82 -4.12 -2.33", "from_the_nearest_atom_with_the_most_spin_Å": 2.8, "neighbours": "4 Zr at 2.17 to 2.28 Å", "spin_on_each_atom": {"HSE06": 0.022, "DD-PBE0": 0.024, "r²SCAN": 0.028, "PBEsol": 0.033}, "spin_in_its_sphere_in_HSE06": {"s": 0.001, "p": 0.02}, "isotropic_a_MHz": {"HSE06": -5.24, "DD-PBE0": -4.96, "r²SCAN": -6.48, "PBEsol": -3.67}, "core's_part_of_a_in_HSE06_MHz": 3.3, "axial_b_MHz": {"HSE06": -4.21, "DD-PBE0": -4.4, "r²SCAN": -5.11, "PBEsol": -5.44}, "principal_values_in_HSE06_MHz": [-13.7, -1.06, -1.0], "axis_of_b_in_HSE06": "0.55 0.74 0.39", "quadrupole_coupling_eQVzz/h_MHz": {"HSE06": -0.94, "DD-PBE0": -0.94, "r²SCAN": -0.96, "PBEsol": -0.95}, "η_in_HSE06": 0.39}, {"nucleus": "⁹¹Zr", "count": 1, "place_Å": "-2.63 -0.47 -0.87", "from_the_nearest_atom_with_the_most_spin_Å": 2.32, "neighbours": "6 O at 2.03 to 2.32 Å and 1 Cl at 2.49 Å", "spin_on_each_atom": {"HSE06": -0.008, "DD-PBE0": -0.008, "r²SCAN": -0.008, "PBEsol": -0.006}, "spin_in_its_sphere_in_HSE06": {"s": -0.001, "d": -0.005}, "isotropic_a_MHz": {"HSE06": 7.67, "DD-PBE0": 6.94, "r²SCAN": 6.42, "PBEsol": 5.84}, "axial_b_MHz": {"HSE06": -0.34, "DD-PBE0": -0.35, "r²SCAN": -0.39, "PBEsol": -0.46}, "principal_values_in_HSE06_MHz": [8.25, 7.77, 6.98], "axis_of_b_in_HSE06": "0.59 0.61 0.53", "quadrupole_coupling_eQVzz/h_MHz": {"HSE06": 63.3, "DD-PBE0": 62.9, "r²SCAN": 61.3, "PBEsol": 59.7}, "η_in_HSE06": 0.82}, {"nucleus": "⁹¹Zr", "count": 1, "place_Å": "-1.73 -2.61 -3.59", "from_the_nearest_atom_with_the_most_spin_Å": 2.26, "neighbours": "7 O at 2.06 to 2.26 Å", "spin_on_each_atom": {"HSE06": -0.007, "DD-PBE0": -0.006, "r²SCAN": -0.007, "PBEsol": -0.005}, "spin_in_its_sphere_in_HSE06": {"s": -0.002, "p": -0.001, "d": -0.005}, "isotropic_a_MHz": {"HSE06": 6.99, "DD-PBE0": 6.53, "r²SCAN": 6.79, "PBEsol": 5.36}, "axial_b_MHz": {"HSE06": 0.37, "DD-PBE0": 0.33, "r²SCAN": 0.31, "PBEsol": 0.14}, "principal_values_in_HSE06_MHz": [7.72, 6.73, 6.52], "axis_of_b_in_HSE06": "0.49 0.71 0.51", "quadrupole_coupling_eQVzz/h_MHz": {"HSE06": -32.4, "DD-PBE0": -32.3, "r²SCAN": -31.9, "PBEsol": -31.8}, "η_in_HSE06": 0.33}], "agreement_between_methods": {"about": "Each is against HSE06. The overlap is 1 − Σ|s − s′|/Σ(|s| + |s′|) over all atoms, and is 1 where their spins are the same. The counts and the mean are over the shells above that have a principal value of 5 MHz or more in HSE06, and the mean is of the changes' sizes, in the principal value whose axis lies nearest to that of HSE06's largest. DD-PBE0 has nearly HSE06's share of exact exchange in this host, so their agreement is little test.", "DD-PBE0": {"overlap_of_the_atoms'_spins": 0.98, "shells_with_the_same_sign_of_a": "7 of 7", "same_strongest_shell": true, "mean_change_in_the_largest_principal_value_percent": 4}, "r²SCAN": {"overlap_of_the_atoms'_spins": 0.94, "shells_with_the_same_sign_of_a": "7 of 7", "same_strongest_shell": true, "mean_change_in_the_largest_principal_value_percent": 12}, "PBEsol": {"overlap_of_the_atoms'_spins": 0.81, "shells_with_the_same_sign_of_a": "7 of 7", "same_strongest_shell": true, "mean_change_in_the_largest_principal_value_percent": 19}}, "host_crystal": {"space_group": "P2_1/c", "primitive_cell_Å": ["5.1534 0.0000 -0.0098", "0.0000 5.2249 0.0000", "-0.8617 0.0000 5.2606"], "supercell_matrix": [[-1, -2, -1], [1, -2, 1], [-2, 1, 1]], "nearest_image_Å": 12.5}, "run_times": ["a rough start in PBEsol or PBEsol+U, an HSE06 relaxation, and the couplings in HSE06 and then in the three other methods, in VASP (144 atoms): 10,777 s on 16 vCPUs (AMD EPYC)."]}